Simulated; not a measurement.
{"step": "SiF2CH3* → CH3* + SiF2*", "face": "IrSi(011)", "about": "Part of a network of reactions for the thermal atomic layer deposition of IrSi on itself. The slab was cut from the crystal at rev-vdW-DF2's lattice (a = 5.556, b = 3.295, c = 6.265 Å), and is 7.4 Å thick, with its lowest 50% of atoms held and Si outermost. In rev-vdW-DF2 it had the lowest surface energy, by only 1 to 3%, of 38 endings of 9 low-index faces that aren't polar, each in its smallest cell, at chemical potentials midway between those of the film's equilibria with its two neighbouring solids. In rev-vdW-DF2's tests of this slab with Cl, CO and an adatom, a finer k-mesh than the energies' moved an energy of adsorption by up to 0.03 eV (1.6%), and more held layers by 0.07 eV (4.1%), where the percentages are of those energies' mean size.", "method": "Plane-wave PAW DFT in our DFT code. rev-vdW-DF2 made the structures and vibrations, from starts that learned potentials proposed, and r²SCAN+rVV10, optB88-vdW and RPBE are single points on those structures. optB88-vdW is close kin to rev-vdW-DF2, so their agreement shows little, and RPBE has no dispersion, so it binds large fragments too weakly. A star marks what is adsorbed. Each fragment is alone in its cell on a clean face, where a film that grows is crowded and rough. Energies are electronic, with no zero-point energy unless they say so. The slab is Ir48Si48, with its lowest 48 atoms held, in a cell of 1.57 nm² by 25 Å, with a dipole correction. Its k-mesh is 2×2 shifted for structures and 2×2 shifted for energies, which are extrapolated from a Gaussian smearing of 0.2 eV. Each energy had a search for lower electronic states. rev-vdW-DF2's also tested for a magnet, and the other methods have spin only where it found one. Wavenumbers are with the slab held still, so by the reduced mass the stretch of a bond to one of its atoms is too low, by up to about half where that atom is much the lighter. Reactants and products are each at their lowest found, and apart, from runs that aren't among those timed here. Atoms count as bonded within 1.22 times the sum of their covalent radii plus 0.1 Å, and hollows of different stacking aren't told apart.", "search": "The learned potential PET-MAD began 18 scans and 40 guesses with the bonds half made, and refined the lowest, which it also tried at 24 other places. Another learned potential climbed from 32 copies of the lowest tops. DFT tried 4 of the lowest paths, and a lower one may exist. Moves between sites and conformers are taken to be faster than the step. One calculator jumped between all these structures, which is the likely cause of any warning on its trajectory's energy.", "known_errors": ["Against 15 barriers of small molecules on Ru, Rh, Ir and NiAl, derived from measurements (three are those of functionals that match molecular beams, one of them RPBE), the mean absolute error was 0.41 eV (46% of the mean size) in rev-vdW-DF2, 0.50 (55%) in r²SCAN+rVV10, 0.35 (39%) in optB88-vdW and 0.16 (18%) in RPBE. On average rev-vdW-DF2 put the 7 from the gas 0.56 eV (77%) too low, the 5 splittings on the surface 0.29 eV (31%) too low and the 3 recombinations 0.28 eV (22%) too high. In rev-vdW-DF2, 29 differences between them of over 0.2 eV (0.87 on average) were 58% off, and 86% had the right sign. So rev-vdW-DF2 missed our pass mark (0.2 eV and 25%, with differences under 50% off and 85% right in sign). RPBE met it. Trends between faces are barely tested. No measured case had a halogen, a precursor or a large ligand, or was on Mo or a silicide.", "A random 162 steps were searched again on PET-MAD alone, about three times as hard and from another seed. In rev-vdW-DF2 its top was over 0.1 eV lower (about 14% of a typical barrier) in 24, and that much higher in 11. Only 10 of the lower ones were converged saddles that lead to the products, and those were at most 0.5 eV lower.", "As a test of the program alone, VASP made r²SCAN+rVV10 single points on the same structures for 1099 steps of smaller fragments without spin. Its barriers differed from our DFT code's by a mean 0.004 eV (0.6% of their mean size), and by at most 0.03."], "outcome": "The top is a saddle that was converged on DFT's forces, with a negative curvature along its mode. DFT relaxations from its two sides gave the structures before and after it. Those could stop at 0.05 eV/Å, so either may be a shelf and no true minimum.", "top_above_the_reactants_eV": {"rev-vdW-DF2": 0.66, "r²SCAN+rVV10": 0.62, "optB88-vdW": 0.71, "RPBE": 0.67, "range": "0.09 eV, 14% of their mean size (0.09 eV without RPBE)"}, "reaction_energy_eV": {"rev-vdW-DF2": -0.55, "r²SCAN+rVV10": -0.62, "optB88-vdW": -0.51, "RPBE": -0.61, "range": "0.11 eV, 19% of their mean size (0.11 eV without RPBE)", "signs": "agree"}, "rates": {"about": "By transition-state theory, at kT/h over the highest in free energy of the top and the two sides, with no tunnelling, diffusion or count of equivalent paths. Where two fragments meet, a constant is per site, and is to be multiplied by both coverages. The adsorbate's atoms vibrate harmonically on a rigid slab, with imaginary modes and those under 50 cm⁻¹ raised to that, which understates the entropy of what is loosely bound.", "°C": [200, 300, 400], "forward": {"rev-vdW-DF2_zero_point_change_to_the_top_eV": -0.03, "rev-vdW-DF2_prefactor_over_the_top_at_300_°C_per_s": "6.7e+12", "log10_rate_constant_per_s": {"rev-vdW-DF2": [6.1, 7.3, 8.1], "r²SCAN+rVV10": [6.6, 7.7, 8.5], "optB88-vdW": [5.5, 6.8, 7.7], "RPBE": [6.0, 7.2, 8.1], "range": [1.1, 0.9, 0.8], "range_without_RPBE": [1.1, 0.9, 0.8]}}, "backward": {"rev-vdW-DF2_zero_point_change_to_the_top_eV": -0.02, "rev-vdW-DF2_prefactor_over_the_top_at_300_°C_per_s": "3.1e+12", "log10_rate_constant_per_s": {"rev-vdW-DF2": [-0.2, 2.1, 3.6], "r²SCAN+rVV10": [-0.5, 1.8, 3.4], "optB88-vdW": [-0.3, 2.0, 3.5], "RPBE": [-0.8, 1.5, 3.1], "range": [0.6, 0.6, 0.5], "range_without_RPBE": [0.3, 0.3, 0.2]}}}, "in_rev-vdW-DF2": {"apart": {"SiF2CH3*": "Si to 1 Ir and 1 Si; F to 1 Si", "CH3*": "C to 1 Si", "SiF2*": "Si to 2 Ir"}, "along_the_path": {"before": {"eV_against_the_top_on_the_structures_mesh": -0.58, "parting_C1–Si5_Å": 1.87, "bonded": "Si to 1 Ir"}, "top": {"eV_against_the_top_on_the_structures_mesh": 0.0, "parting_C1–Si5_Å": 2.17, "bonded": "C to 1 Si; Si to 1 Ir and 1 Si"}, "after": {"eV_against_the_top_on_the_structures_mesh": -1.13, "parting_C1–Si5_Å": 3.57, "bonded": "C to 1 Si; Si to 2 Ir"}}, "at_the_top": {"bonds_to_the_slab_Å": {"C1–Si(s)": [2.11], "Si5–Ir(s)": [2.26], "Si5–Si(s)": [2.59]}, "own_bonds_Å": {"C1–H2": 1.1, "C1–H3": 1.1, "C1–H4": 1.1, "C1–Si5": 2.17, "Si5–F6": 1.61, "Si5–F7": 1.61}, "bader_charge_e": 0.17, "bader_charges_e": {"C1": -0.85, "H2": 0.08, "H3": 0.09, "H4": 0.06, "Si5": 2.5, "F6": -0.85, "F7": -0.86}, "work_function_eV": {"clean": 4.95, "with_it": 4.78}, "d_band_centre_of_the_bonded_atoms_when_clean_eV": -2.08, "largest_move_of_a_slab_atom_Å": 0.22, "wavenumbers_cm-1": "97i 40 91 94 116 177 213 245 321 385 423 605 715 823 858 1221 1366 1381 2915 2956 3030", "structure_Å": "C1 0.00 0.00 2.26; H2 0.57 -0.57 3.01; H3 -0.91 -0.62 2.17; H4 -0.32 0.98 2.65; Si5 1.98 0.53 1.57; F6 2.15 1.64 2.71; F7 2.74 -0.74 2.19; Si(s) -0.11 -0.05 0.16; Ir(s) 1.93 1.11 -0.62"}}, "run_times": ["a search for a fragment's poses with the learned potential PET-MAD (103 atoms): 545 s on 16 vCPUs (AMD EPYC).", "a search for a step's saddles with the learned potential PET-MAD (103 atoms): 1,346 s on 16 vCPUs (Intel Xeon).", "rev-vdW-DF2 search for a saddle and its ends in our DFT code, with the learned potential PET-MAD choosing the steps, 2 runs (103 atoms): 2,068 to 3,335 s each on 16 vCPUs (Intel Xeon).", "rev-vdW-DF2 relaxation of a slab in our DFT code (96 atoms): 55 s on 16 vCPUs (AMD EPYC).", "rev-vdW-DF2 single point on a slab in our DFT code, with a search for lower electronic states, 3 runs (96 to 103 atoms): 29 to 321 s each on 16 vCPUs (AMD EPYC).", "r²SCAN+rVV10 single point on a slab in our DFT code, with a search for lower electronic states, 2 runs (96 to 103 atoms): 116 to 180 s each on 16 vCPUs (AMD EPYC).", "optB88-vdW single point on a slab in our DFT code, with a search for lower electronic states, 2 runs (96 to 103 atoms): 31 to 76 s each on 16 vCPUs (AMD EPYC).", "RPBE single point on a slab in our DFT code, with a search for lower electronic states, 2 runs (96 to 103 atoms): 21 to 34 s each on 16 vCPUs (AMD EPYC).", "searches for saddles and their ends with a learned potential, and not DFT (103 atoms): 9 s on one shared H100.", "rev-vdW-DF2 force constants of an adsorbate by finite differences in our DFT code, 2 runs (103 atoms): 487 to 788 s each on 16 vCPUs (AMD EPYC, Intel Xeon)."]}